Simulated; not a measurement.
{"formula": "Cs3IO5", "space_group": "Cmcm", "property": "point defect", "of": {"defect": "F on O's site", "site": ["O", "8g", 0.1921, 0.7481, 0.25]}, "method": {"name": "HSE06 supercell at one k-point, with the atoms held where r²SCAN left them after a search in PBEsol, and corrected for its size", "program": "VASP 6.6.1, with our DFT code for the band gap and the permittivities, and pydefect 0.10.1 for the correction"}, "notes": ["Charges from +1 to −1 were calculated, in a supercell of 54 atoms whose images lie 9.7 Å apart. There, at one mean-value k-point, away from Γ, VASP relaxed twelve defect structures with PBEsol, and then, with r²SCAN, the best at each charge that the defect held. A relaxation stops, often at its first step in the second functional, once it is predicted to gain under 4 meV more in the first or 8 meV in the second, and that gain is counted. One that runs out of steps may have up to 50 meV left. The size correction (after Kumagai and Oba) uses a static permittivity of 7.9 to 9.3 by axis. Of three sites it is on the one that is lowest at a charge of +1, by 0.13 and 0.64 eV in PBEsol. Its other charges were started only there, and on another site its levels may differ.", "VASP then ran HSE06 on three of the defect's structures and on the perfect cell, with the atoms held. Those are the states that were stable in r²SCAN or might become so, and the hybrid hasn't tested any other charge. The valence-band top is the perfect cell's highest level, moved by r²SCAN's step from its k-point to the true top, and the gap of 4.0 eV is HSE06's by our DFT code. These values leave out spin–orbit coupling, which hardly changes the ground state's gap.", "Only the nearest neighbours are listed, so longer bonds may be left out.", "The remaining notes are on the crystal's structure and ground state.", "The gap in r²SCAN is typically 20 to 30% too narrow, by our tests."], "caution": "Some of these results are doubtful; see the notes after them.", "values": {"host_band_gap_eV": 3.98, "stable_charges": [1, 0, -1], "transition_levels": [{"charges": "+1/0", "above_valence_band_eV": 1.75, "below_conduction_band_eV": 2.22}, {"charges": "0/-1", "above_valence_band_eV": 2.38, "below_conduction_band_eV": 1.6}]}, "structure": {"cell": {"a": 9.696, "b": 8.817, "c": 9.321}, "sites": [["Cs", "4c", 0, 0.2008, 0.25], ["Cs", "8e", 0.2711, 0, 0], ["I", "4c", 0, 0.7415, 0.25], ["O", "4c", 0, 0.5339, 0.25], ["O", "8f", 0, 0.1685, 0.5722], ["O", "8g", 0.1921, 0.7481, 0.25]], "relaxed_in": "r²SCAN", "starting_structure": "a calculated one from the Materials Cloud three-dimensional crystals database, as copied in the data set Massive Atomic Diversity"}, "ground_state": {"method": "r²SCAN", "program": "our DFT code", "energy_above_hull_meV_per_atom": 0, "magnetic_order": "none"}, "notes_on_the_results": {"notes": ["As the Fermi level rises through the gap, the defect's charge goes from +1 to 0, then −1. (+1/0) lies 1.75 eV above the valence-band top and 2.22 eV below the conduction-band bottom. (0/−1) lies 2.38 eV above the valence-band top and 1.60 eV below the conduction-band bottom.", "Counting from the valence-band top, the study from r²SCAN's energies, in the same gap, has (+1/0) at 1.66 eV; (0/−1) at 2.41 eV.", "At a charge of +1, it has 1 I at 2.06 Å and 1 Cs at 2.96 Å, where O had 1 I at 1.86 Å and 1 Cs at 3.01 Å. At a charge of 0, with one unpaired electron and 87% of the atoms' spin on two O and one I, it has 1 I at 2.29 Å and 5 Cs at 2.83 to 3.22 Å, where O had 1 I at 1.86 Å and 5 Cs at 3.01 to 3.31 Å, and lies 0.3 Å off the site. At a charge of −1, it has 1 I at 2.57 Å, 5 Cs at 2.68 to 3.16 Å and 1 O at 2.97 Å, where O had 1 I at 1.86 Å, 1 O at 2.65 Å and 2 Cs at 3.22 Å, and lies 0.6 Å off the site, and 2 O atoms have moved 0.7 Å off their sites.", "In the study in r²SCAN, the last electron at a charge of −1 is bound hardly more deeply, if at all, than one that traps itself in the perfect crystal, which gains 1.52 eV with its self-interaction avoided. So it may belong or pass to the host, and that charge may not be stable. HSE06 often makes so wide a gap too narrow, by a few tenths of an eV or, in the widest, by over 2 eV, so levels may lie further from one edge or both than is given, and one just inside the true gap may be missed."], "on_the_method": {"known_error": "Twenty donors' levels were 0.13 eV from measured ones on average, but the eight deeper than 0.1 eV were 0.3 off and the worst 1.2."}}, "run_times": {"this_property": ["Our DFT code, r²SCAN single point (18 atoms, 32 k-points): 17 s on 4 vCPUs (AMD EPYC).", "Our DFT code, HSE06 single point (18 atoms, 32 k-points): 71 s on 16 vCPUs (AMD EPYC).", "Our DFT code, r²SCAN single point with band energies (18 atoms, 64 k-points, bands at 4 k-points): 28 s on 4 vCPUs (AMD EPYC).", "Our DFT code, r²SCAN DFPT Γ-point phonons, permittivity and Born charges with their ground state (18 atoms, 36 k-points, further k-points of its own for the field's response): 55 s on 16 vCPUs (Intel Xeon).", "pydefect, finite-size charge corrections, 13 runs: 2 to 3 s each on 4 vCPUs, summing to 29 s.", "Its runs, timed or not, include those on the perfect crystal, and the semilocal search for the defect's structures."]}}